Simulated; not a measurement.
{"formula": "ZrCoRu2B", "space_group": "P4/mmm", "property": "electric field gradients and quadrupole couplings", "method": {"name": "r²SCAN", "program": "dft", "known_error": "In our tests on 74 crystals, none a known magnet or with a U, 83 quadrupole couplings lay typically 10% from the measured ones, but small ones can be far off, and in four salts with nearly degenerate d orbitals Fe's Mössbauer splittings were mostly 1.6 to 3 times too large."}, "notes": ["The gradients are for atoms at rest. Vzz is the tensor's principal value of largest size. A coupling is the size of eQVzz/h, for the isotope's tabulated quadrupole moment Q (Stone, IAEA, INDC(NDS)-0833, 2021).", "The gradients are those of the magnetic state, whose order, uneven filling of the orbitals or slight distortion can give a site a gradient or an asymmetry that the structure's symmetry forbids. Where it makes a site's atoms differ, the largest is given. An NQR line leaves out the hyperfine field of that order, which would split it.", "The remaining notes are on the crystal's structure and ground state.", "r²SCAN puts the magnetic metals Cr, Fe and Co too low in energy beside many of their compounds, so one that has been made can seem unstable, most of all where that element is among its competing phases.", "r²SCAN can give a metal moments that are too large, or that the real one lacks, and can choose the wrong order."], "caution": "Some of these results are doubtful; see the notes after them.", "values": {"sites": {"Zr": {"Vzz_1e21_V_per_m2": -2.31, "asymmetry": 0.0, "isotope": "91Zr", "quadrupole_coupling_size_MHz": 9.84, "highest_NQR_line_MHz": 2.95}, "Co": {"Vzz_1e21_V_per_m2": -4.46, "asymmetry": 0.0, "isotope": "59Co", "quadrupole_coupling_size_MHz": 45.3, "highest_NQR_line_MHz": 9.71}, "Ru": {"Vzz_1e21_V_per_m2": -8.79, "asymmetry": 0.84, "isotope": "101Ru", "quadrupole_coupling_size_MHz": 97.8, "highest_NQR_line_MHz": 26.5}, "B": {"Vzz_1e21_V_per_m2": 0.08, "asymmetry": 0.0, "Vzz_axis": "along c (towards a neighbouring Co)", "isotope": "11B", "quadrupole_coupling_size_MHz": 0.082, "highest_NQR_line_MHz": 0.041}}}, "structure": {"cell": {"a": 4.127, "c": 3.865}, "sites": [["Zr", "1a", 0, 0, 0], ["Co", "1c", 0.5, 0.5, 0], ["Ru", "2e", 0, 0.5, 0.5], ["B", "1d", 0.5, 0.5, 0.5]], "relaxed_in": "r²SCAN", "starting_structure": "a calculated one from the Alexandria database"}, "ground_state": {"method": "r²SCAN", "program": "dft", "energy_above_hull_meV_per_atom": 49, "magnetic_order": "antiferromagnetic"}, "notes_on_the_results": {"notes": ["By Löwdin's projections, B's p orbital along the axis of Vzz holds 0.92 electrons, and the two across it 0.93 each on average. These counts move charge from anions to cations, so they compare only between sites with like neighbours, and to about 0.03 electron. In our tests an imbalance of under 0.2 electron followed the gradient poorly.", "At Zr, Co and Ru, a coarser mesh of k-points may change the gradient by up to a quarter, or by 0.04 × 10²¹ V/m² where it is small.", "Where the asymmetry is near 1, Vzz's sign and axis say little."]}, "run_times": {"this_property": ["r²SCAN single point with electric field gradients, 2 runs (10 atoms, spin-polarised): 53 s (1,408 k-points) and 68 s (2,940 k-points) on 16 vCPUs (AMD EPYC).", "r²SCAN single point (10 atoms, 648 k-points, spin-polarised): 1.7 min on 4 vCPUs (AMD EPYC).", "Together these used 39 vCPU-minutes."]}}